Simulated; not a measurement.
{"formula": "MgSe", "space_group": "P6_3/m", "property": "band gap", "method": {"name": "HSE06, without phonons or spin–orbit coupling, but for the values that name the coupling", "program": "dft", "known_error": "In our tests on 150 semiconductors to which it gave 1 to 4 eV, HSE06 missed the measured gap by 0.3 eV on average, and was up to about 1 eV too narrow in ionic ones."}, "notes": ["In our tests on 16 gaps under 4 eV, HSE06 with the coupling was 0.2 eV narrower than measured on average, and it can be 1 eV narrower in an ionic crystal."], "values": {"band_gap_eV": 3.89, "gap_type": "direct", "valence_top_at": "Γ", "conduction_bottom_at": "Γ", "least_direct_gap_eV": 3.89, "band_gap_with_spin_orbit_eV": 3.82}, "measured": ["Measured on MgSe (zincblende, F-43m): band gap 4.0 eV.", "Measured on MgSe (zinc blende, F-43m): band gap 4.05 eV (300 K)."], "structure": {"cell": {"a": 10.06, "c": 4.294}, "sites": [["Mg", "6h", 0.0701, 0.417, 0.25], ["Se", "6h", 0.0892, 0.6856, 0.25]], "relaxed_in": "r²SCAN+rVV10", "starting_structure": "a calculated one from the Alexandria database"}, "ground_state": {"method": "r²SCAN+rVV10", "program": "dft", "energy_above_hull_meV_per_atom": 120, "band_gap_eV": 3.45, "magnetic_order": "none"}, "notes_on_the_results": {"notes": ["The gap with spin–orbit coupling is HSE06's, less the 0.07 eV that the coupling takes from the gap in r²SCAN on this structure.", "The remaining notes are on the crystal's structure and ground state.", "The crystal lies 120 meV per atom above another structure of this formula, a measured one (COD 9008673) in space group Fm-3m."]}, "run_times": {"this_property": ["HSE06 single point with band energies (12 atoms, 20 k-points, bands at 4 k-points): 20 s on 16 vCPUs (AMD EPYC).", "r²SCAN single point, 2 runs (12 atoms): 7 s (54 k-points) and 11 s (144 k-points) on 4 vCPUs (AMD EPYC).", "r²SCAN single point with band energies, 2 runs (12 atoms, 54 k-points): 10 s (bands at 12 k-points) and 15 s (bands at 36 k-points) on 4 vCPUs (AMD EPYC).", "r²SCAN+SOC single point with band energies (12 atoms, 54 k-points, with a search for the band edges over many further k-points): 14 s on 16 vCPUs (AMD EPYC).", "Together these used 12 vCPU-minutes.", "Of these, the runs added for a study of the band edges with spin–orbit coupling (methods run: r²SCAN, r²SCAN+SOC) used 6.6 vCPU-minutes.", "A calculation may also rest on runs that weren't added for it."]}}